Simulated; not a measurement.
{"material": "amorphous Si₀.₈Nb₀.₂O₂.₁ on 4H-SiC", "family": "amorphous insulators on GaN and silicon carbide", "design": {"channel": "4H-SiC", "host": "Si", "guest": "Nb", "share": 0.2, "nitrogen": 0}, "what": "one periodic stack of amorphous Si₀.₈Nb₀.₂O₂.₁ and 4H-SiC(0001), with two interfaces", "formula": "Nb6C120H24O75Si144", "method": "Quenched from the melt with the learned potential PET-MAD, and partly relaxed in r²SCAN with the channel's inner planes held. The barriers use this stack's line-up, HSE06 edges for the channel, and dielectric-dependent PBE0 edges for the vibrating glass. The channel is two mirrored halves, whose backs are capped with hydrogen and face each other across a gap.", "check_against_measurements": {"summary": "Barriers for holes were compared with 18 photoemission values from three groups, mostly of simple oxides on GaN. A change of insulator within one group's values was 0.63 eV off, against 1.03 eV for predicting no change, but among the metal oxides alone it was hardly better than predicting no change. Barriers for electrons failed the same check (1.6 eV off, no better than no change), and oxynitrides, the interface's own dipole and the other properties are unchecked.", "properties": {"barrier for holes": {"bar": "missed, with an error in a change of 0.63 eV, where 0.5 was allowed and predicting no change gives 1.03", "least_change_taken_as_resolved": "0.65 eV"}}, "failed": {"barrier for electrons": "an error in a change of 1.63 eV, against a bar of 0.50 and 1.60 for predicting no change"}}, "known_limit": "Against 12 measured cases on GaN and SiC, ten of this method's conduction edges were within about 0.8 eV, as often high as low. MgO's was about 3 eV too low, and that of an oxide of Al and Ti 1.5 eV too high. So a change in the barrier for electrons between insulators was no better than predicting none.", "caveats": ["By our own rule, a cell is partly crystallised if its cations' strongest Bragg peak is over half a perfect crystal's. Glassy ones have 0.15 to 0.4 of it, and some lie between.", "The hybrid's gaps of these glasses can miss those of real films by about 2 eV either way. Silica's is 9.9 eV against a measured 8.9 (Afanas'ev and Stesmans, 2000), and MgO's barriers on GaN are 2.3 eV for holes and 0.1 for electrons, against a measured 1.2 and 2.8 (Supardan and colleagues, 2019)."], "against_photoemission": "This very pair wasn't compared. In the check's SiO₂ on 4H-SiC, the insulator's conduction edge over the channel's valence edge is 0.13 eV above one group's measured value, and the barrier for holes is 0.88 eV above one group's measured value. This design may miss by another amount.", "quench_ps": 13.8, "partly_crystallised": false, "strongest_bragg_peak_of_the_cations": 0.248, "barriers_ev": {"electrons": 1.221, "holes": 3.171}, "r2scan_gap_at_one_k_point_ev": 2.449, "largest_force_left_ev_angstrom": 0.103, "structure_from_learned_potential": {"lattice_angstrom": [[9.228, 5.328, 0.0], [-9.228, 5.328, 0.0], [0.0, 0.0, 43.715]], "sites_fractional": [["Si", 1.0, 0.5035, 0.6256], ["Si", 0.1692, 0.8386, 0.6271], ["Si", 0.9944, 0.0066, 0.6275], ["Si", 0.1722, 0.3352, 0.6279], ["Si", 0.333, 0.666, 0.6281], ["Si", 0.3274, 0.1672, 0.6249], ["Si", 0.5045, 0.5086, 0.6248], ["Si", 0.6697, 0.8427, 0.6277], ["Si", 0.4948, 0.0035, 0.6284], ["Si", 0.6612, 0.3401, 0.6278], ["Si", 0.8369, 0.6733, 0.6264], ["Si", 0.8326, 0.1717, 0.6245], ["C", 0.1685, 0.6708, 0.6129], ["C", 0.3328, 0.0033, 0.6118], ["C", 0.162, 0.1679, 0.6119], ["C", 0.334, 0.5027, 0.6125], ["C", 0.499, 0.8366, 0.6144], ["C", 0.4964, 0.3363, 0.6118], ["C", 0.6712, 0.6763, 0.6123], ["C", 0.8314, 0.0039, 0.6109], ["C", 0.6627, 0.1717, 0.6139], ["C", 0.8314, 0.5028, 0.6126], ["C", 0.0027, 0.841, 0.6136], ["C", 0.0044, 0.3374, 0.6129], ["Si", 0.1674, 0.6676, 0.5695], ["Si", 0.3333, 0.0003, 0.569], ["Si", 0.1652, 0.1667, 0.569], ["Si", 0.3329, 0.5002, 0.5693], ["Si", 0.4998, 0.8339, 0.5701], ["Si", 0.4995, 0.3336, 0.5689], ["Si", 0.6678, 0.669, 0.5692], ["Si", 0.833, 0.0, 0.5687], ["Si", 0.6652, 0.1674, 0.5698], ["Si", 0.8326, 0.5002, 0.5693], ["Si", 0.0007, 0.8351, 0.5697], ["Si", 0.0015, 0.334, 0.5694], ["C", 0.1667, 0.5, 0.555], ["C", 0.3333, 0.8333, 0.555], ["C", 0.1667, 1.0, 0.555], ["C", 0.3333, 0.3333, 0.555], ["C", 0.5, 0.6667, 0.555], ["C", 0.5, 0.1667, 0.555], ["C", 0.6667, 0.5, 0.555], ["C", 0.8333, 0.8333, 0.555], ["C", 0.6667, 1.0, 0.555], ["C", 0.8333, 0.3333, 0.555], ["C", 0.0, 0.6667, 0.555], ["C", 0.0, 0.1667, 0.555], ["Si", 0.1667, 0.5, 0.5117], ["Si", 0.3333, 0.8333, 0.5117], ["Si", 0.1667, 1.0, 0.5117], ["Si", 0.3333, 0.3333, 0.5117], ["Si", 0.5, 0.6667, 0.5117], ["Si", 0.5, 0.1667, 0.5117], ["Si", 0.6667, 0.5, 0.5117], ["Si", 0.8333, 0.8333, 0.5117], ["Si", 0.6667, 1.0, 0.5117], ["Si", 0.8333, 0.3333, 0.5117], ["Si", 0.0, 0.6667, 0.5117], ["Si", 0.0, 0.1667, 0.5117], ["C", 0.1667, 0.6667, 0.4973], ["C", 0.3333, 0.0, 0.4973], ["C", 0.1667, 0.1667, 0.4973], ["C", 0.3333, 0.5, 0.4973], ["C", 0.5, 0.8333, 0.4973], ["C", 0.5, 0.3333, 0.4973], ["C", 0.6667, 0.6667, 0.4973], ["C", 0.8333, 0.0, 0.4973], ["C", 0.6667, 0.1667, 0.4973], ["C", 0.8333, 0.5, 0.4973], ["C", 0.0, 0.8333, 0.4973], ["C", 0.0, 0.3333, 0.4973], ["Si", 0.1667, 0.6667, 0.4541], ["Si", 0.3333, 0.0, 0.4541], ["Si", 0.1667, 0.1667, 0.4541], ["Si", 0.3333, 0.5, 0.4541], ["Si", 0.5, 0.8333, 0.4541], ["Si", 0.5, 0.3333, 0.4541], ["Si", 0.6667, 0.6667, 0.4541], ["Si", 0.8333, 0.0, 0.4541], ["Si", 0.6667, 0.1667, 0.4541], ["Si", 0.8333, 0.5, 0.4541], ["Si", 0.0, 0.8333, 0.4541], ["Si", 0.0, 0.3333, 0.4541], ["C", 1.0, 0.5, 0.4398], ["C", 0.1667, 0.8333, 0.4398], ["C", 0.0, 0.0, 0.4398], ["C", 0.1667, 0.3333, 0.4398], ["C", 0.3333, 0.6667, 0.4398], ["C", 0.3333, 0.1667, 0.4398], ["C", 0.5, 0.5, 0.4398], ["C", 0.6667, 0.8333, 0.4398], ["C", 0.5, 1.0, 0.4398], ["C", 0.6667, 0.3333, 0.4398], ["C", 0.8333, 0.6667, 0.4398], ["C", 0.8333, 0.1667, 0.4398], ["Si", 1.0, 0.5, 0.3965], ["Si", 0.1667, 0.8333, 0.3965], ["Si", 0.0, 0.0, 0.3965], ["Si", 0.1667, 0.3333, 0.3965], ["Si", 0.3333, 0.6667, 0.3965], ["Si", 0.3333, 0.1667, 0.3965], ["Si", 0.5, 0.5, 0.3965], ["Si", 0.6667, 0.8333, 0.3965], ["Si", 0.5, 1.0, 0.3965], ["Si", 0.6667, 0.3333, 0.3965], ["Si", 0.8333, 0.6667, 0.3965], ["Si", 0.8333, 0.1667, 0.3965], ["C", 0.1667, 0.6667, 0.3821], ["C", 0.3333, 0.0, 0.3821], ["C", 0.1667, 0.1667, 0.3821], ["C", 0.3333, 0.5, 0.3821], ["C", 0.5, 0.8333, 0.3821], ["C", 0.5, 0.3333, 0.3821], ["C", 0.6667, 0.6667, 0.3821], ["C", 0.8333, 0.0, 0.3821], ["C", 0.6667, 0.1667, 0.3821], ["C", 0.8333, 0.5, 0.3821], ["C", 0.0, 0.8333, 0.3821], ["C", 0.0, 0.3333, 0.3821], ["H", 0.1667, 0.6667, 0.3576], ["H", 0.3333, 0.0, 0.3576], ["H", 0.1667, 0.1667, 0.3576], ["H", 0.3333, 0.5, 0.3576], ["H", 0.5, 0.8333, 0.3576], ["H", 0.5, 0.3333, 0.3576], ["H", 0.6667, 0.6667, 0.3576], ["H", 0.8333, 0.0, 0.3576], ["H", 0.6667, 0.1667, 0.3576], ["H", 0.8333, 0.5, 0.3576], ["H", 0.0, 0.8333, 0.3576], ["H", 0.0, 0.3333, 0.3576], ["Si", 0.998, 0.4967, 0.0037], ["Si", 0.1673, 0.8301, 0.0028], ["Si", 0.0004, 0.9936, 0.9997], ["Si", 0.1611, 0.3301, 0.9993], ["Si", 0.33, 0.665, 0.0012], ["Si", 0.3377, 0.174, 0.9999], ["Si", 0.4979, 0.5041, 0.995], ["Si", 0.6691, 0.8387, 0.9985], ["Si", 0.5025, 0.0009, 0.0011], ["Si", 0.666, 0.3333, 0.9997], ["Si", 0.8376, 0.6686, 0.9981], ["Si", 0.8335, 0.1636, 0.9992], ["C", 0.1666, 0.6647, 0.0173], ["C", 0.3346, 0.0025, 0.014], ["C", 0.1658, 0.165, 0.0132], ["C", 0.3321, 0.4979, 0.0128], ["C", 0.4998, 0.8323, 0.0138], ["C", 0.5026, 0.3409, 0.0136], ["C", 0.667, 0.6679, 0.011], ["C", 0.8361, 0.9995, 0.0142], ["C", 0.6688, 0.1675, 0.0145], ["C", 0.8312, 0.5006, 0.014], ["C", 0.0005, 0.8309, 0.0152], ["C", 0.9971, 0.3293, 0.0151], ["Si", 0.1669, 0.6664, 0.059], ["Si", 0.3338, 0.0009, 0.0576], ["Si", 0.1663, 0.1663, 0.0571], ["Si", 0.3336, 0.4992, 0.0569], ["Si", 0.5002, 0.8332, 0.0575], ["Si", 0.5007, 0.3358, 0.057], ["Si", 0.6663, 0.6663, 0.0561], ["Si", 0.8338, 0.9998, 0.0574], ["Si", 0.6674, 0.167, 0.0576], ["Si", 0.8322, 0.5004, 0.0575], ["Si", 0.9995, 0.8327, 0.058], ["Si", 0.9994, 0.332, 0.0579], ["C", 0.1667, 0.5, 0.0719], ["C", 0.3333, 0.8333, 0.0719], ["C", 0.1667, 1.0, 0.0719], ["C", 0.3333, 0.3333, 0.0719], ["C", 0.5, 0.6667, 0.0719], ["C", 0.5, 0.1667, 0.0719], ["C", 0.6667, 0.5, 0.0719], ["C", 0.8333, 0.8333, 0.0719], ["C", 0.6667, 1.0, 0.0719], ["C", 0.8333, 0.3333, 0.0719], ["C", 0.0, 0.6667, 0.0719], ["C", 0.0, 0.1667, 0.0719], ["Si", 0.1667, 0.5, 0.1152], ["Si", 0.3333, 0.8333, 0.1152], ["Si", 0.1667, 1.0, 0.1152], ["Si", 0.3333, 0.3333, 0.1152], ["Si", 0.5, 0.6667, 0.1152], ["Si", 0.5, 0.1667, 0.1152], ["Si", 0.6667, 0.5, 0.1152], ["Si", 0.8333, 0.8333, 0.1152], ["Si", 0.6667, 1.0, 0.1152], ["Si", 0.8333, 0.3333, 0.1152], ["Si", 0.0, 0.6667, 0.1152], ["Si", 0.0, 0.1667, 0.1152], ["C", 0.1667, 0.6667, 0.1296], ["C", 0.3333, 0.0, 0.1296], ["C", 0.1667, 0.1667, 0.1296], ["C", 0.3333, 0.5, 0.1296], ["C", 0.5, 0.8333, 0.1296], ["C", 0.5, 0.3333, 0.1296], ["C", 0.6667, 0.6667, 0.1296], ["C", 0.8333, 0.0, 0.1296], ["C", 0.6667, 0.1667, 0.1296], ["C", 0.8333, 0.5, 0.1296], ["C", 0.0, 0.8333, 0.1296], ["C", 0.0, 0.3333, 0.1296], ["Si", 0.1667, 0.6667, 0.1728], ["Si", 0.3333, 0.0, 0.1728], ["Si", 0.1667, 0.1667, 0.1728], ["Si", 0.3333, 0.5, 0.1728], ["Si", 0.5, 0.8333, 0.1728], ["Si", 0.5, 0.3333, 0.1728], ["Si", 0.6667, 0.6667, 0.1728], ["Si", 0.8333, 0.0, 0.1728], ["Si", 0.6667, 0.1667, 0.1728], ["Si", 0.8333, 0.5, 0.1728], ["Si", 0.0, 0.8333, 0.1728], ["Si", 0.0, 0.3333, 0.1728], ["C", 1.0, 0.5, 0.1871], ["C", 0.1667, 0.8333, 0.1871], ["C", 0.0, 0.0, 0.1871], ["C", 0.1667, 0.3333, 0.1871], ["C", 0.3333, 0.6667, 0.1871], ["C", 0.3333, 0.1667, 0.1871], ["C", 0.5, 0.5, 0.1871], ["C", 0.6667, 0.8333, 0.1871], ["C", 0.5, 1.0, 0.1871], ["C", 0.6667, 0.3333, 0.1871], ["C", 0.8333, 0.6667, 0.1871], ["C", 0.8333, 0.1667, 0.1871], ["Si", 1.0, 0.5, 0.2304], ["Si", 0.1667, 0.8333, 0.2304], ["Si", 0.0, 0.0, 0.2304], ["Si", 0.1667, 0.3333, 0.2304], ["Si", 0.3333, 0.6667, 0.2304], ["Si", 0.3333, 0.1667, 0.2304], ["Si", 0.5, 0.5, 0.2304], ["Si", 0.6667, 0.8333, 0.2304], ["Si", 0.5, 1.0, 0.2304], ["Si", 0.6667, 0.3333, 0.2304], ["Si", 0.8333, 0.6667, 0.2304], ["Si", 0.8333, 0.1667, 0.2304], ["C", 0.1667, 0.6667, 0.2448], ["C", 0.3333, 0.0, 0.2448], ["C", 0.1667, 0.1667, 0.2448], ["C", 0.3333, 0.5, 0.2448], ["C", 0.5, 0.8333, 0.2448], ["C", 0.5, 0.3333, 0.2448], ["C", 0.6667, 0.6667, 0.2448], ["C", 0.8333, 0.0, 0.2448], ["C", 0.6667, 0.1667, 0.2448], ["C", 0.8333, 0.5, 0.2448], ["C", 0.0, 0.8333, 0.2448], ["C", 0.0, 0.3333, 0.2448], ["H", 0.1667, 0.6667, 0.2693], ["H", 0.3333, 0.0, 0.2693], ["H", 0.1667, 0.1667, 0.2693], ["H", 0.3333, 0.5, 0.2693], ["H", 0.5, 0.8333, 0.2693], ["H", 0.5, 0.3333, 0.2693], ["H", 0.6667, 0.6667, 0.2693], ["H", 0.8333, 0.0, 0.2693], ["H", 0.6667, 0.1667, 0.2693], ["H", 0.8333, 0.5, 0.2693], ["H", 0.0, 0.8333, 0.2693], ["H", 0.0, 0.3333, 0.2693], ["O", 0.7863, 0.2448, 0.8653], ["O", 0.3018, 0.66, 0.9639], ["O", 0.9043, 0.8251, 0.7158], ["Si", 0.857, 0.6725, 0.7001], ["O", 0.6878, 0.0136, 0.8991], ["O", 0.2087, 0.555, 0.8711], ["O", 0.1854, 0.8467, 0.6645], ["O", 0.1576, 0.7992, 0.9657], ["O", 0.5266, 0.5251, 0.6615], ["O", 0.539, 0.0222, 0.847], ["O", 0.0531, 0.8283, 0.9119], ["Si", 0.9915, 0.492, 0.6987], ["O", 0.9694, 0.6222, 0.7113], ["O", 0.3343, 0.6482, 0.6652], ["Si", 0.1946, 0.9674, 0.8366], ["O", 0.2026, 0.3283, 0.8006], ["Nb", 0.4951, 0.6721, 0.7652], ["Si", 0.6037, 0.5108, 0.8614], ["O", 0.4259, 0.345, 0.7031], ["O", 0.8457, 0.7558, 0.7944], ["O", 0.6521, 0.3154, 0.9625], ["O", 0.1736, 0.1653, 0.7164], ["Si", 0.3586, 0.7014, 0.8802], ["O", 0.1211, 0.6354, 0.9182], ["Si", 0.7711, 0.9957, 0.804], ["Si", 0.0709, 0.5112, 0.8926], ["O", 0.9708, 0.0208, 0.6651], ["O", 0.9485, 0.5203, 0.8728], ["O", 0.5588, 0.5058, 0.8972], ["Si", 0.1174, 0.294, 0.9261], ["O", 0.0108, 0.5064, 0.9667], ["O", 0.4456, 0.7481, 0.8482], ["Si", 0.7907, 0.2837, 0.7928], ["O", 0.8629, 0.277, 0.7606], ["O", 0.3098, 0.0079, 0.9272], ["Si", 0.2359, 0.081, 0.7377], ["O", 0.8598, 0.6835, 0.9603], ["O", 0.6912, 0.8739, 0.6654], ["Si", 0.5173, 0.1462, 0.7637], ["O", 0.5659, 0.1723, 0.9003], ["Nb", 0.4268, 0.8643, 0.8162], ["O", 0.1975, 0.328, 0.6656], ["Si", 0.5764, 0.4411, 0.6854], ["O", 0.4355, 0.6586, 0.9076], ["O", 0.3047, 0.1567, 0.6619], ["O", 0.4786, 0.5006, 0.7782], ["Si", 0.3242, 0.9217, 0.688], ["O", 0.3297, 0.8017, 0.7093], ["O", 0.2837, 0.3723, 0.9134], ["O", 0.6948, 0.5457, 0.7099], ["O", 0.4133, 0.6223, 0.7251], ["O", 0.8484, 0.6811, 0.6633], ["Nb", 0.8046, 0.0028, 0.9303], ["O", 0.2417, 0.0069, 0.8716], ["O", 0.4881, 0.5183, 0.9567], ["Si", 0.2226, 0.9023, 0.9], ["O", 0.6104, 0.8651, 0.7953], ["O", 0.4689, 0.9996, 0.6658], ["O", 0.6367, 0.2779, 0.7849], ["O", 0.2703, 0.1204, 0.8183], ["Si", 0.4418, 0.516, 0.9201], ["Nb", 0.357, 0.3223, 0.8051], ["Si", 0.8527, 0.8047, 0.8309], ["O", 0.8336, 0.1489, 0.9618], ["O", 0.6761, 0.8642, 0.9617], ["O", 0.3562, 0.6999, 0.7869], ["O", 0.6861, 0.773, 0.7488], ["O", 0.0197, 0.8666, 0.8386], ["O", 0.1425, 0.3204, 0.9626], ["Si", 0.6373, 0.1053, 0.8765], ["O", 0.6765, 0.4117, 0.8555], ["Nb", 0.8885, 0.8675, 0.7585], ["Nb", 0.4924, 0.1518, 0.9403], ["O", 0.4579, 0.4375, 0.8401], ["O", 0.9925, 0.9646, 0.9622], ["Si", 0.1501, 0.6504, 0.9537], ["O", 0.8097, 0.0705, 0.7144], ["O", 0.7686, 0.1409, 0.8102], ["O", 0.5122, 0.0144, 0.9634], ["O", 0.3634, 0.2004, 0.9632], ["Si", 0.8201, 0.3997, 0.8523], ["Si", 0.3069, 0.6436, 0.7021], ["O", 0.0014, 0.506, 0.6621], ["O", 0.8263, 0.9424, 0.8329], ["Si", 0.7823, 0.2015, 0.7284], ["O", 0.6086, 0.1441, 0.7332], ["O", 0.4575, 0.9983, 0.782], ["O", 0.8819, 0.0253, 0.7752], ["O", 0.3053, 0.0192, 0.7134], ["O", 0.6419, 0.3564, 0.6649], ["O", 0.2506, 0.8594, 0.8238], ["O", 0.8298, 0.1615, 0.6614], ["O", 0.0286, 0.3655, 0.9107], ["O", 0.1035, 0.9693, 0.7586], ["Si", 0.2685, 0.2509, 0.6865], ["Si", 0.9416, 0.8251, 0.9375], ["O", 0.3831, 0.1857, 0.7594], ["O", 0.7271, 0.6724, 0.85], ["O", 0.8536, 0.3376, 0.7057], ["O", 0.0048, 0.1269, 0.9173], ["O", 0.1447, 0.5157, 0.7106], ["Si", 0.8271, 0.0262, 0.6792], ["O", 0.8231, 0.8423, 0.9171], ["O", 0.3195, 0.8271, 0.8897], ["O", 0.872, 0.4166, 0.8165]]}, "structure_after_r2scan": {"lattice_angstrom": [[9.228, 5.328, 0.0], [-9.228, 5.328, 0.0], [0.0, 0.0, 43.715]], "sites_fractional": [["Si", 0.9992, 0.4995, 0.6259], ["Si", 0.1685, 0.8338, 0.6266], ["Si", 0.9944, 0.0025, 0.6273], ["Si", 0.1714, 0.3313, 0.6281], ["Si", 0.3326, 0.6621, 0.6281], ["Si", 0.3263, 0.1633, 0.6248], ["Si", 0.504, 0.5047, 0.6249], ["Si", 0.6686, 0.8386, 0.6274], ["Si", 0.4944, 0.9999, 0.628], ["Si", 0.6601, 0.3353, 0.6275], ["Si", 0.8361, 0.6695, 0.6266], ["Si", 0.8321, 0.1681, 0.6248], ["C", 0.1674, 0.6662, 0.6128], ["C", 0.3321, 0.0001, 0.6117], ["C", 0.1616, 0.1648, 0.6118], ["C", 0.3337, 0.4993, 0.6127], ["C", 0.4981, 0.8332, 0.6143], ["C", 0.4955, 0.3327, 0.6118], ["C", 0.6705, 0.6726, 0.6124], ["C", 0.8311, 0.001, 0.6109], ["C", 0.6628, 0.1683, 0.6138], ["C", 0.831, 0.4996, 0.6128], ["C", 0.0018, 0.8371, 0.6136], ["C", 0.0034, 0.3341, 0.6131], ["Si", 0.1673, 0.6667, 0.5695], ["Si", 0.3332, 0.9998, 0.569], ["Si", 0.165, 0.1662, 0.569], ["Si", 0.3328, 0.4995, 0.5694], ["Si", 0.4996, 0.8332, 0.5701], ["Si", 0.4991, 0.3329, 0.569], ["Si", 0.6678, 0.6685, 0.5693], ["Si", 0.833, 0.9996, 0.5687], ["Si", 0.6652, 0.1668, 0.5697], ["Si", 0.8325, 0.4997, 0.5695], ["Si", 0.0006, 0.8345, 0.5697], ["Si", 0.0015, 0.3334, 0.5695], ["C", 0.1667, 0.5, 0.555], ["C", 0.3333, 0.8333, 0.555], ["C", 0.1667, 1.0, 0.555], ["C", 0.3333, 0.3333, 0.555], ["C", 0.5, 0.6667, 0.555], ["C", 0.5, 0.1667, 0.555], ["C", 0.6667, 0.5, 0.555], ["C", 0.8333, 0.8333, 0.555], ["C", 0.6667, 1.0, 0.555], ["C", 0.8333, 0.3333, 0.555], ["C", 0.0, 0.6667, 0.555], ["C", 0.0, 0.1667, 0.555], ["Si", 0.1667, 0.5, 0.5117], ["Si", 0.3333, 0.8333, 0.5117], ["Si", 0.1667, 1.0, 0.5117], ["Si", 0.3333, 0.3333, 0.5117], ["Si", 0.5, 0.6667, 0.5117], ["Si", 0.5, 0.1667, 0.5117], ["Si", 0.6667, 0.5, 0.5117], ["Si", 0.8333, 0.8333, 0.5117], ["Si", 0.6667, 1.0, 0.5117], ["Si", 0.8333, 0.3333, 0.5117], ["Si", 0.0, 0.6667, 0.5117], ["Si", 0.0, 0.1667, 0.5117], ["C", 0.1667, 0.6667, 0.4973], ["C", 0.3333, 0.0, 0.4973], ["C", 0.1667, 0.1667, 0.4973], ["C", 0.3333, 0.5, 0.4973], ["C", 0.5, 0.8333, 0.4973], ["C", 0.5, 0.3333, 0.4973], ["C", 0.6667, 0.6667, 0.4973], ["C", 0.8333, 0.0, 0.4973], ["C", 0.6667, 0.1667, 0.4973], ["C", 0.8333, 0.5, 0.4973], ["C", 0.0, 0.8333, 0.4973], ["C", 0.0, 0.3333, 0.4973], ["Si", 0.1667, 0.6667, 0.4541], ["Si", 0.3333, 0.0, 0.4541], ["Si", 0.1667, 0.1667, 0.4541], ["Si", 0.3333, 0.5, 0.4541], ["Si", 0.5, 0.8333, 0.4541], ["Si", 0.5, 0.3333, 0.4541], ["Si", 0.6667, 0.6667, 0.4541], ["Si", 0.8333, 0.0, 0.4541], ["Si", 0.6667, 0.1667, 0.4541], ["Si", 0.8333, 0.5, 0.4541], ["Si", 0.0, 0.8333, 0.4541], ["Si", 0.0, 0.3333, 0.4541], ["C", 1.0, 0.5, 0.4398], ["C", 0.1667, 0.8333, 0.4398], ["C", 0.0, 0.0, 0.4398], ["C", 0.1667, 0.3333, 0.4398], ["C", 0.3333, 0.6667, 0.4398], ["C", 0.3333, 0.1667, 0.4398], ["C", 0.5, 0.5, 0.4398], ["C", 0.6667, 0.8333, 0.4398], ["C", 0.5, 1.0, 0.4398], ["C", 0.6667, 0.3333, 0.4398], ["C", 0.8333, 0.6667, 0.4398], ["C", 0.8333, 0.1667, 0.4398], ["Si", 1.0, 0.5, 0.3965], ["Si", 0.1667, 0.8333, 0.3965], ["Si", 0.0, 0.0, 0.3965], ["Si", 0.1667, 0.3333, 0.3965], ["Si", 0.3333, 0.6667, 0.3965], ["Si", 0.3333, 0.1667, 0.3965], ["Si", 0.5, 0.5, 0.3965], ["Si", 0.6667, 0.8333, 0.3965], ["Si", 0.5, 1.0, 0.3965], ["Si", 0.6667, 0.3333, 0.3965], ["Si", 0.8333, 0.6667, 0.3965], ["Si", 0.8333, 0.1667, 0.3965], ["C", 0.1667, 0.6667, 0.3821], ["C", 0.3333, 0.0, 0.3821], ["C", 0.1667, 0.1667, 0.3821], ["C", 0.3333, 0.5, 0.3821], ["C", 0.5, 0.8333, 0.3821], ["C", 0.5, 0.3333, 0.3821], ["C", 0.6667, 0.6667, 0.3821], ["C", 0.8333, 0.0, 0.3821], ["C", 0.6667, 0.1667, 0.3821], ["C", 0.8333, 0.5, 0.3821], ["C", 0.0, 0.8333, 0.3821], ["C", 0.0, 0.3333, 0.3821], ["H", 0.1667, 0.6667, 0.3576], ["H", 0.3333, 0.0, 0.3576], ["H", 0.1667, 0.1667, 0.3576], ["H", 0.3333, 0.5, 0.3576], ["H", 0.5, 0.8333, 0.3576], ["H", 0.5, 0.3333, 0.3576], ["H", 0.6667, 0.6667, 0.3576], ["H", 0.8333, 0.0, 0.3576], ["H", 0.6667, 0.1667, 0.3576], ["H", 0.8333, 0.5, 0.3576], ["H", 0.0, 0.8333, 0.3576], ["H", 0.0, 0.3333, 0.3576], ["Si", 0.9978, 0.4953, 0.0036], ["Si", 0.1669, 0.8288, 0.0029], ["Si", 0.0012, 0.9928, 0.0002], ["Si", 0.1622, 0.3292, 0.9997], ["Si", 0.3298, 0.6638, 0.0011], ["Si", 0.3379, 0.1725, 0.0001], ["Si", 0.4983, 0.5022, 0.9961], ["Si", 0.6695, 0.8367, 0.9987], ["Si", 0.5031, 0.0006, 0.0013], ["Si", 0.6665, 0.3323, 0.0002], ["Si", 0.8381, 0.6677, 0.9984], ["Si", 0.8342, 0.162, 0.9994], ["C", 0.1665, 0.6635, 0.0172], ["C", 0.3345, 0.0009, 0.014], ["C", 0.1664, 0.1641, 0.0134], ["C", 0.3323, 0.4973, 0.013], ["C", 0.4999, 0.8312, 0.0137], ["C", 0.5027, 0.3392, 0.014], ["C", 0.6675, 0.6665, 0.0114], ["C", 0.8365, 0.9981, 0.0144], ["C", 0.6696, 0.1666, 0.0147], ["C", 0.8317, 0.4996, 0.0141], ["C", 0.0009, 0.8302, 0.0155], ["C", 0.9978, 0.3285, 0.0151], ["Si", 0.1668, 0.6661, 0.0589], ["Si", 0.3335, 0.0005, 0.0576], ["Si", 0.1664, 0.166, 0.0572], ["Si", 0.3334, 0.4992, 0.0569], ["Si", 0.5001, 0.8329, 0.0573], ["Si", 0.5007, 0.3354, 0.0571], ["Si", 0.6666, 0.6661, 0.0562], ["Si", 0.8339, 0.9996, 0.0574], ["Si", 0.6677, 0.1669, 0.0576], ["Si", 0.8323, 0.5001, 0.0575], ["Si", 0.9995, 0.8325, 0.058], ["Si", 0.9993, 0.3317, 0.0579], ["C", 0.1667, 0.5, 0.0719], ["C", 0.3333, 0.8333, 0.0719], ["C", 0.1667, 1.0, 0.0719], ["C", 0.3333, 0.3333, 0.0719], ["C", 0.5, 0.6667, 0.0719], ["C", 0.5, 0.1667, 0.0719], ["C", 0.6667, 0.5, 0.0719], ["C", 0.8333, 0.8333, 0.0719], ["C", 0.6667, 1.0, 0.0719], ["C", 0.8333, 0.3333, 0.0719], ["C", 0.0, 0.6667, 0.0719], ["C", 0.0, 0.1667, 0.0719], ["Si", 0.1667, 0.5, 0.1152], ["Si", 0.3333, 0.8333, 0.1152], ["Si", 0.1667, 1.0, 0.1152], ["Si", 0.3333, 0.3333, 0.1152], ["Si", 0.5, 0.6667, 0.1152], ["Si", 0.5, 0.1667, 0.1152], ["Si", 0.6667, 0.5, 0.1152], ["Si", 0.8333, 0.8333, 0.1152], ["Si", 0.6667, 1.0, 0.1152], ["Si", 0.8333, 0.3333, 0.1152], ["Si", 0.0, 0.6667, 0.1152], ["Si", 0.0, 0.1667, 0.1152], ["C", 0.1667, 0.6667, 0.1296], ["C", 0.3333, 0.0, 0.1296], ["C", 0.1667, 0.1667, 0.1296], ["C", 0.3333, 0.5, 0.1296], ["C", 0.5, 0.8333, 0.1296], ["C", 0.5, 0.3333, 0.1296], ["C", 0.6667, 0.6667, 0.1296], ["C", 0.8333, 0.0, 0.1296], ["C", 0.6667, 0.1667, 0.1296], ["C", 0.8333, 0.5, 0.1296], ["C", 0.0, 0.8333, 0.1296], ["C", 0.0, 0.3333, 0.1296], ["Si", 0.1667, 0.6667, 0.1728], ["Si", 0.3333, 0.0, 0.1728], ["Si", 0.1667, 0.1667, 0.1728], ["Si", 0.3333, 0.5, 0.1728], ["Si", 0.5, 0.8333, 0.1728], ["Si", 0.5, 0.3333, 0.1728], ["Si", 0.6667, 0.6667, 0.1728], ["Si", 0.8333, 0.0, 0.1728], ["Si", 0.6667, 0.1667, 0.1728], ["Si", 0.8333, 0.5, 0.1728], ["Si", 0.0, 0.8333, 0.1728], ["Si", 0.0, 0.3333, 0.1728], ["C", 1.0, 0.5, 0.1871], ["C", 0.1667, 0.8333, 0.1871], ["C", 0.0, 0.0, 0.1871], ["C", 0.1667, 0.3333, 0.1871], ["C", 0.3333, 0.6667, 0.1871], ["C", 0.3333, 0.1667, 0.1871], ["C", 0.5, 0.5, 0.1871], ["C", 0.6667, 0.8333, 0.1871], ["C", 0.5, 1.0, 0.1871], ["C", 0.6667, 0.3333, 0.1871], ["C", 0.8333, 0.6667, 0.1871], ["C", 0.8333, 0.1667, 0.1871], ["Si", 1.0, 0.5, 0.2304], ["Si", 0.1667, 0.8333, 0.2304], ["Si", 0.0, 0.0, 0.2304], ["Si", 0.1667, 0.3333, 0.2304], ["Si", 0.3333, 0.6667, 0.2304], ["Si", 0.3333, 0.1667, 0.2304], ["Si", 0.5, 0.5, 0.2304], ["Si", 0.6667, 0.8333, 0.2304], ["Si", 0.5, 1.0, 0.2304], ["Si", 0.6667, 0.3333, 0.2304], ["Si", 0.8333, 0.6667, 0.2304], ["Si", 0.8333, 0.1667, 0.2304], ["C", 0.1667, 0.6667, 0.2448], ["C", 0.3333, 0.0, 0.2448], ["C", 0.1667, 0.1667, 0.2448], ["C", 0.3333, 0.5, 0.2448], ["C", 0.5, 0.8333, 0.2448], ["C", 0.5, 0.3333, 0.2448], ["C", 0.6667, 0.6667, 0.2448], ["C", 0.8333, 0.0, 0.2448], ["C", 0.6667, 0.1667, 0.2448], ["C", 0.8333, 0.5, 0.2448], ["C", 0.0, 0.8333, 0.2448], ["C", 0.0, 0.3333, 0.2448], ["H", 0.1667, 0.6667, 0.2693], ["H", 0.3333, 0.0, 0.2693], ["H", 0.1667, 0.1667, 0.2693], ["H", 0.3333, 0.5, 0.2693], ["H", 0.5, 0.8333, 0.2693], ["H", 0.5, 0.3333, 0.2693], ["H", 0.6667, 0.6667, 0.2693], ["H", 0.8333, 0.0, 0.2693], ["H", 0.6667, 0.1667, 0.2693], ["H", 0.8333, 0.5, 0.2693], ["H", 0.0, 0.8333, 0.2693], ["H", 0.0, 0.3333, 0.2693], ["O", 0.7878, 0.2311, 0.8659], ["O", 0.2999, 0.6582, 0.9638], ["O", 0.8914, 0.8075, 0.7175], ["Si", 0.8522, 0.6599, 0.7001], ["O", 0.683, 0.0023, 0.9], ["O", 0.2138, 0.5542, 0.8723], ["O", 0.1852, 0.8349, 0.6639], ["O", 0.1548, 0.7962, 0.9659], ["O", 0.5271, 0.5183, 0.6617], ["O", 0.5375, 0.014, 0.8475], ["O", 0.0603, 0.8319, 0.9122], ["Si", 0.9933, 0.485, 0.6989], ["O", 0.9668, 0.6126, 0.7117], ["O", 0.3354, 0.642, 0.6653], ["Si", 0.196, 0.9675, 0.8387], ["O", 0.1784, 0.3377, 0.8216], ["Nb", 0.483, 0.6522, 0.7673], ["Si", 0.6141, 0.5025, 0.8653], ["O", 0.4222, 0.3362, 0.703], ["O", 0.8668, 0.7417, 0.7985], ["O", 0.6539, 0.3163, 0.9629], ["O", 0.1726, 0.1554, 0.717], ["Si", 0.3654, 0.6981, 0.8812], ["O", 0.1179, 0.6345, 0.9179], ["Si", 0.7647, 0.9727, 0.8041], ["Si", 0.0738, 0.5083, 0.8929], ["O", 0.971, 0.014, 0.6651], ["O", 0.949, 0.5087, 0.8725], ["O", 0.57, 0.4955, 0.9012], ["Si", 0.1221, 0.291, 0.9266], ["O", 0.0101, 0.5048, 0.9666], ["O", 0.4476, 0.7426, 0.8487], ["Si", 0.7914, 0.2651, 0.793], ["O", 0.8665, 0.259, 0.7611], ["O", 0.3142, 0.0045, 0.9287], ["Si", 0.2358, 0.068, 0.7372], ["O", 0.8621, 0.6834, 0.9607], ["O", 0.6903, 0.8673, 0.6652], ["Si", 0.5188, 0.1336, 0.7634], ["O", 0.5673, 0.1671, 0.9003], ["Nb", 0.4224, 0.8565, 0.8166], ["O", 0.1951, 0.3207, 0.666], ["Si", 0.5725, 0.4296, 0.6851], ["O", 0.4439, 0.6524, 0.9077], ["O", 0.3012, 0.1487, 0.6618], ["O", 0.4261, 0.4673, 0.782], ["Si", 0.3244, 0.9125, 0.6869], ["O", 0.3353, 0.7977, 0.7091], ["O", 0.2892, 0.3671, 0.914], ["O", 0.692, 0.5305, 0.7097], ["O", 0.4173, 0.6201, 0.7259], ["O", 0.8484, 0.6766, 0.6637], ["Nb", 0.8064, 0.9988, 0.9307], ["O", 0.2582, 0.0101, 0.8727], ["O", 0.4888, 0.5157, 0.958], ["Si", 0.2311, 0.9017, 0.901], ["O", 0.6024, 0.8465, 0.7954], ["O", 0.4696, 0.9944, 0.6654], ["O", 0.6402, 0.2623, 0.7848], ["O", 0.2559, 0.1183, 0.8197], ["Si", 0.4474, 0.5102, 0.9214], ["Nb", 0.3287, 0.3258, 0.8155], ["Si", 0.859, 0.7932, 0.8339], ["O", 0.8351, 0.1453, 0.9619], ["O", 0.6785, 0.8606, 0.9618], ["O", 0.348, 0.6886, 0.7881], ["O", 0.6801, 0.7226, 0.7568], ["O", 0.0239, 0.8671, 0.8445], ["O", 0.1457, 0.3184, 0.963], ["Si", 0.6356, 0.0954, 0.8771], ["O", 0.6782, 0.3987, 0.8563], ["Nb", 0.8899, 0.8402, 0.7611], ["Nb", 0.4965, 0.1545, 0.9406], ["O", 0.4627, 0.4392, 0.8462], ["O", 0.9948, 0.9641, 0.9626], ["Si", 0.1483, 0.6486, 0.9535], ["O", 0.8114, 0.0592, 0.7143], ["O", 0.768, 0.1209, 0.8102], ["O", 0.5155, 0.0174, 0.9637], ["O", 0.3643, 0.1981, 0.9634], ["Si", 0.8213, 0.385, 0.8524], ["Si", 0.3106, 0.6392, 0.7021], ["O", 0.0006, 0.4984, 0.6625], ["O", 0.8182, 0.921, 0.8334], ["Si", 0.7856, 0.1897, 0.7286], ["O", 0.6119, 0.1302, 0.7333], ["O", 0.46, 0.9862, 0.7823], ["O", 0.8746, 0.9958, 0.7754], ["O", 0.2964, 0.0049, 0.7116], ["O", 0.6382, 0.3453, 0.6648], ["O", 0.2501, 0.8603, 0.8244], ["O", 0.829, 0.1543, 0.6617], ["O", 0.0362, 0.3666, 0.9119], ["O", 0.1036, 0.9542, 0.7584], ["Si", 0.2644, 0.2408, 0.6867], ["Si", 0.9474, 0.8251, 0.938], ["O", 0.385, 0.1654, 0.7574], ["O", 0.7381, 0.6628, 0.8541], ["O", 0.8592, 0.3296, 0.7069], ["O", 0.0072, 0.1252, 0.9176], ["O", 0.148, 0.5126, 0.711], ["Si", 0.827, 0.0182, 0.6788], ["O", 0.8281, 0.8404, 0.9174], ["O", 0.3283, 0.8244, 0.8917], ["O", 0.8724, 0.3977, 0.8168]]}, "definitions": "The barrier for holes is the channel's valence edge less the insulator's, and that for electrons is the insulator's conduction edge less the channel's. By our own rule, the glass's valence edge passes over one filled level for every 20 anions, which in oxides usually puts it 0.2 to 0.7 eV under the highest, and with nitrogen can put it further. Its conduction edge passes over up to as many empty levels that are spread over fewer than ten atoms.", "run_times": ["r²SCAN and HSE06 on the channel's crystal (8 atoms): 8 s on 16 vCPUs (Intel Xeon).", "melt, quench and vibrations of the glass with PET-MAD, 6 runs (124 atoms): 2,899 to 3,081 s each on 4 vCPUs (AMD EPYC).", "r²SCAN relaxation of the glass in the DFT code, 6 runs (124 atoms): 140 to 520 s each on 16 vCPUs (AMD EPYC, Intel Xeon).", "levels of the glass in the DFT code, once with HSE06 and twice with dielectric-dependent PBE0, 6 runs (124 atoms): 265 to 949 s each on 16 vCPUs (AMD EPYC, Intel Xeon).", "melt and quench of the insulator on the channel with PET-MAD, 10 runs (273 atoms): 760 to 2,359 s each on 16 vCPUs (AMD EPYC, Intel Xeon).", "r²SCAN relaxation of the stack in the DFT code, 10 runs (369 atoms): 163 to 709 s each on 16 vCPUs (AMD EPYC, Intel Xeon)."]}